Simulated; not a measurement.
{"formula": "BiB2O4F", "space_group": "P3_2", "property": "surface energy and band edges", "of": {"face": "(2 -1 -1 1)", "terminations": ["O, with BO at 0.21 Å beneath it as cut", "O, with O at 0.15 Å and O at 0.54 Å beneath it as cut"]}, "method": {"name": "r²SCAN on a slab, with HSE06 for the band edges that are marked so", "program": "dft", "known_error": "In our tests on ten faces, ionisation energies were on average 0.4 eV off in HSE06 and 0.8 in r²SCAN, and up to 1.1 and 1.7 too low (MgO), and seven faces' affinities 0.3 and 0.4 eV off on average, and up to 0.9 and 1.2; the surface energy is untested."}, "notes": ["The cut parts groups that share a corner in the crystal, and leaves the bridging O on only one of them. Such a face may bond again in a way that wasn't found, and lie much lower.", "The band edges are the crystal's own, and leave out the face's states in the gap, which either side may hold.", "The cut parts a slightly buckled plane of atoms, and a face that ends in the whole plane can have very different values.", "The cut breaks 5.9 B–O (1.45 to 1.48 Å) and 4.7 Bi–O (2.25 to 2.47 Å) bonds per nm², besides 2.4 Bi–F (2.79 Å) and 2.4 Bi–O (2.90 Å) contacts, for the two new faces together.", "The slab's two sides differ, so its energy and stress are their means, and any pair of numbers is in the order of the terminations.", "The slab is bare and stoichiometric. A learned potential (PET-OMat) chose its cut and starting positions, from which r²SCAN relaxed it, with its middle held. A reconstruction may have been missed.", "The remaining notes are on the crystal's structure and ground state.", "With spin–orbit coupling a gap in r²SCAN is usually too narrow, so it needn't be nearer the real one than the gap without."], "caution": "Some of these results are doubtful; see the notes after them.", "structure": {"cell": {"a": 6.722, "c": 6.47}, "sites": [["Bi", "3a", 0.0393, 0.4331, 0], ["B", "3a", 0.017, 0.3965, 0.4506], ["B", "3a", 0.0237, 0.9035, 0.0018], ["O", "3a", 0.0375, 0.0946, 0.886], ["O", "3a", 0.149, 0.5914, 0.3149], ["O", "3a", 0.1529, 0.3528, 0.6007], ["O", "3a", 0.3108, 0.1089, 0.6404], ["F", "3a", 0.5763, 0.1445, 0.9025]], "relaxed_in": "r²SCAN", "starting_structure": "a measured one from the Crystallography Open Database", "slab": {"atoms": 144, "thickness_A": 17.9, "surface_cell": {"a": 9.33, "b": 9.33, "gamma": 77.2}}}, "values": {"mean_surface_energy_J_per_m2": 0.67, "ionisation_energy_eV": [7.2, 7.36], "electron_affinity_eV": [2.23, 2.39], "ionisation_energy_hse06_eV": [7.92, 8.1], "electron_affinity_hse06_eV": [1.97, 2.15], "filled_surface_states_above_valence_top_eV": 0.75, "empty_surface_states_below_conduction_bottom_eV": 0.55, "mean_tensile_surface_stress_averaged_over_directions_N_per_m": -0.2, "outer_atoms_move_out_from_slab_middle_A": [{"O": -0.44}, {"O": 0.1}]}, "ground_state": {"method": "r²SCAN", "program": "dft", "energy_above_hull_meV_per_atom": 0, "magnetic_order": "none"}, "notes_on_the_results": {"notes": ["The face's states suggest that broken B–O bonds are left dangling, and a face that rebonds can have a far lower energy and other band edges.", "The values leave out spin–orbit coupling, which takes the crystal's gap from 4.97 to 4.06 eV, and can move both band edges.", "The remaining notes are on the crystal's structure and ground state.", "Without spin–orbit coupling, a wide gap in r²SCAN of an oxide of Bi is typically within about 10% of the measured edge of absorption."]}, "run_times": {"this_property": ["The learned potential PET-OMat, first guess at the structure, which DFT may not use (24 atoms): 12 s on 4 vCPUs (AMD EPYC).", "The learned potential PET-OMat, screening and relaxations of candidate slabs, 4 runs: from 4.3 min (at most 200 atoms, 1 face) to 8.5 min (at most 128 atoms, 12 faces) on 16 vCPUs, summing to 24 min.", "r²SCAN single point, 16 runs: from 8 s (48 atoms, 24 k-points) to 5.4 min (144 atoms, 45 k-points, cell with vacuum) on 16 vCPUs, summing to 18 min.", "r²SCAN single point, 3 runs: from 31 s (24 atoms, 81 k-points) to 36 s (24 atoms, 60 k-points) on 4 vCPUs (Intel Xeon), summing to 99 s.", "r²SCAN relaxation in a fixed cell, 6 runs (cell with vacuum): from 26 s (48 atoms, 9 k-points, 7 steps) to 78 s (144 atoms, 6 k-points, 8 steps) on 16 vCPUs (AMD EPYC), summing to 4.7 min.", "r²SCAN single point with band energies, 3 runs (cell with vacuum): from 51 s (72 atoms, 12 k-points, bands at 20 k-points) to 1.9 min (144 atoms, 6 k-points, bands at 17 k-points) on 16 vCPUs (AMD EPYC), summing to 4.6 min.", "r²SCAN single point with band energies, 2 runs (24 atoms, bands at 1 k-point): 20 s (3×3×3 k-mesh) and 26 s (36 k-points) on 4 vCPUs (Intel Xeon).", "HSE06 single point with band energies (24 atoms, 3×3×3 k-mesh, bands at 4 k-points): 20 s on 16 vCPUs (AMD EPYC).", "HSE06 single point, 3 runs (4 k-points, cell with vacuum): from 30 s (48 atoms) to 1.8 min (96 atoms) on 16 vCPUs (AMD EPYC), summing to 4.0 min.", "Together these used 15 vCPU-hours.", "These runs were for 4 cuts of its faces together."]}}